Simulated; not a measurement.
{"formula": "TmFe4Ge2", "space_group": "Pnnm", "property": "electric field gradients and quadrupole couplings", "method": {"name": "r²SCAN", "program": "our DFT code", "known_error": "In our tests on 74 crystals, none a known magnet or with a U, 83 quadrupole couplings lay typically 10% from the measured ones, but small ones can be far off, and in four salts with nearly degenerate d orbitals Fe's Mössbauer splittings were mostly 1.6 to 3 times too large."}, "notes": ["The gradients are for atoms at rest. Vzz is the tensor's principal value of largest size. A coupling is the size of eQVzz/h, for the isotope's tabulated quadrupole moment Q (Stone, IAEA, INDC(NDS)-0833, 2021). A site's number counts its element's sites in the structure's order.", "The gradients are those of the magnetic state, whose order, uneven filling of the orbitals or slight distortion can give a site a gradient or an asymmetry that the structure's symmetry forbids. Where it makes a site's atoms differ, the largest is given. An NQR line leaves out the hyperfine field of that order, which would split it.", "In our tests on five metals of lanthanides with 4f in the core, each relaxed in both codes, our DFT code's and VASP's gradients at atoms other than the lanthanide and Pt differed by up to a quarter, and small ones and their asymmetries by more.", "Any hyperfine field from the 4f moments of Tm is left out.", "The remaining notes are on the crystal's structure and ground state.", "Tm is calculated as trivalent, with its 4f electrons held in the core, so their moment and levels are left out. Its PAW file is pslibrary's, regenerated with an added f projector that was set by agreement with VASP.", "r²SCAN puts the magnetic metals Cr, Fe and Co too low in energy beside many of their compounds, so one that has been made can seem unstable, most of all where that element is among its competing phases.", "r²SCAN can give a metal moments that are too large, or that the real one lacks, and can choose the wrong order."], "caution": "Some of these results are doubtful; see the notes after them.", "values": {"sites": {"Tm": {"Vzz_1e21_V_per_m2": null}, "Fe1": {"Vzz_1e21_V_per_m2": 2.03, "asymmetry": 0.65}, "Fe2": {"Vzz_1e21_V_per_m2": 3.91, "asymmetry": 0.18}, "Ge": {"Vzz_1e21_V_per_m2": 1.92, "asymmetry": 0.77, "Vzz_axis": "at 69° to its shortest bond (to Fe)", "isotope": "73Ge", "quadrupole_coupling_size_MHz": 9.1, "highest_NQR_line_MHz": 1.44}}}, "structure": {"cell": {"a": 6.652, "b": 7.66, "c": 4.053}, "sites": [["Tm", "2a", 0, 0, 0], ["Fe", "4g", 0.1416, 0.3762, 0], ["Fe", "4g", 0.4392, 0.147, 0], ["Ge", "4g", 0.2533, 0.684, 0]], "relaxed_in": "r²SCAN", "starting_structure": "a calculated one from the Materials Project"}, "ground_state": {"method": "r²SCAN", "program": "our DFT code", "energy_above_hull_meV_per_atom": 31, "magnetic_order_without_4f_moments": "ferromagnetic"}, "notes_on_the_results": {"notes": ["In 10²¹ V/m², Vzz comes out as −8.27 (asymmetry 0.40) at Tm. That isn't given as a value, since the 4f electrons are frozen as a round shell, which leaves out their own gradient.", "By Löwdin's projections, Ge's p orbital along the axis of Vzz holds 1.15 electrons, and the two across it 1.15 each on average. These counts move charge from anions to cations, so they compare only between sites with like neighbours, and to about 0.03 electron. In our tests an imbalance of under 0.2 electron followed the gradient poorly.", "At Fe1 and Fe2, a coarser mesh of k-points may change the gradient by up to a quarter, or by 0.04 × 10²¹ V/m² where it is small."]}, "run_times": {"this_property": ["Our DFT code, r²SCAN single point with electric field gradients, 2 runs (14 atoms, spin-polarised): 58 s (450 k-points) and 1.7 min (896 k-points) on 16 vCPUs (AMD EPYC).", "Our DFT code, r²SCAN single point (14 atoms, 448 k-points, spin-polarised): 77 s on 16 vCPUs (AMD EPYC).", "Together these used 63 vCPU-minutes."]}}